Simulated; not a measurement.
{"formula": "ErPdBi", "space_group": "F-43m", "property": "the elastic constants, and the bulk, shear and Young's moduli", "method": {"name": "small strains, starting from the crystal as relaxed in optB86b-vdW", "program": "VASP 6.6.1", "run_in": "optB86b-vdW", "as_run": ["VASP strained the relaxed crystal, in optB86b-vdW."], "in_general": "The cell is strained slightly along each independent direction, its atoms are relaxed, and the elastic constants are read from the stresses, in the ground state's own method and magnetic order. The moduli are Hill's means for a dense polycrystal at 0 K. They say how a perfect crystal gives at first, and nothing of when it yields or breaks. Our DFT code, VASP or ABINIT gives the forces and stresses, and our own scripts fit the constants to them. Outside our DFT code they also relax the atoms, and they correct VASP's stress for its cutoff.", "caveats": ["Our PAW files hold the 4f electrons of Er in the core, as those of a trivalent ion, so its 4f moments and levels are left out unless a method treats that shell by name."]}, "notes": ["VASP strained the relaxed crystal, in optB86b-vdW."], "structure": {"cell": {"a": 6.63}, "sites": [["Er", "4a", 0, 0, 0], ["Pd", "4c", 0.25, 0.25, 0.25], ["Bi", "4b", 0.5, 0.5, 0.5]], "relaxed_in": "optB86b-vdW", "starting_structure": "a calculated one from the Materials Project"}, "values": {"bulk_modulus_in_GPa": 89, "shear_modulus_in_GPa": 40, "Young's_modulus_in_GPa": 104}, "notes_on_the_results": {"notes": ["Elastic constants in GPa (atoms relaxed under strains of about 2%): C₁₁ = 138, C₁₂ = 63.8, C₄₄ = 41.8.", "A polycrystal, by Hill's mean: bulk modulus 88.5 GPa, shear modulus 39.9 GPa, Young's modulus 104 GPa, Poisson's ratio 0.30."]}, "run_times": {"this_calculation": ["The learned potential PET-OMat, finite-difference Hessian to precondition DFT's relaxation, 2 runs (3 atoms): 10 to 11 s each on 4 vCPUs (AMD EPYC).", "VASP, optB86b-vdW relaxation in a fixed cell for the elastic constants, 2 runs (3 atoms, 16×16×16 k-mesh): 5.0 min (2 steps) and 6.2 min (3 steps) on 16 vCPUs (AMD EPYC).", "Together these used 3.0 vCPU-hours."]}}